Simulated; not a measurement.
{"formula": "K2UPuSe4", "space_group": "P2/m", "property": "altermagnetism and spin splitting", "method": {"name": "r²SCAN+rVV10", "program": "dft", "known_error": "Its classing of a given order agreed with a second analysis for all 137 antiferromagnets in our tests, so it is as sure as the calculated order and structure."}, "notes": ["The values leave out spin–orbit coupling.", "The remaining notes are on the crystal's structure and ground state.", "A partly filled 5f shell has several states in r²SCAN, and a calculation can end in one that is up to 0.1 eV per atom above the lowest, with another gap and another ranking of the magnetic orders.", "The moments on uranium and plutonium are the spins alone, without the orbital moment, which opposes the spin and is usually as large or larger. The real moments on uranium and plutonium, and their order, may be quite different, or they may vanish. With five 5f electrons plutonium's real moment is about 1 μB at most, and with six it is zero, so a larger spin here doesn't mean a larger real moment.", "r²SCAN+rVV10 can give a metal moments that are too large, or that the real one lacks, and can choose the wrong order."], "caution": "The crystal's structure or ground state is in some doubt; see the notes after the results.", "structure": {"cell": {"a": 7.439, "b": 4.294, "c": 7.943, "beta": 108.19}, "sites": [["K", "1a", 0, 0, 0], ["K", "1e", 0.5, 0.5, 0], ["U", "1f", 0, 0.5, 0.5], ["Pu", "1g", 0.5, 0, 0.5], ["Se", "2m", 0.2362, 0, 0.7122], ["Se", "2n", 0.2617, 0.5, 0.2885]], "relaxed_in": "r²SCAN+rVV10", "starting_structure": "a calculated one from the Alexandria database"}, "values": {"is_altermagnet": false, "largest_spin_moment_within_a_sphere_μB": 4.95}, "ground_state": {"method": "r²SCAN+rVV10", "program": "dft", "energy_above_hull_meV_per_atom": 0, "magnetic_order": "antiferromagnetic"}, "notes_on_the_results": {"notes": ["In the calculated order, spins are parallel out to 7.44 Å, and opposed in half of the Pu–Pu pairs at 7.94 Å and in half of the Pu–U pairs at 7.94 Å. The real crystal's pattern can be another.", "It isn't an altermagnet, since a translation takes one spin's atoms to the other's, which makes the two spins' bands the same at every k-point. None of the orders that were searched is one.", "The remaining notes are on the crystal's structure and ground state.", "In its magnetic order, a distortion shifts atoms by up to 0.02 Å, which is averaged out in the structure that is given.", "r²SCAN puts the filled 5f levels of uranium and plutonium too high and the empty ones too low, which can close a gap."]}}